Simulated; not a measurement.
{"series": "Core levels of the products of the adsorption of Hf(MeCp)2Me(OMe) on metals with adsorbed O", "what_changes": "the metal, with its usual cover of O", "about": "These values are gathered from the members' own records, and the series may have further members that aren't given here. A pair of members is compared in the methods that have both. The methods disagree on it if two put it in opposite orders, each by more than any stated margin, and it's otherwise too close to tell if one is within that margin. Signs are counted likewise. A percentage is null where the mean size is within the margin. Agreement between methods doesn't show that they're right.", "quantities": [{"quantity": "Hf 4f7/2 binding energy from the Fermi level, in eV", "methods_and_checks": ["Plane-wave PAW DFT in VASP 6.6.1, as the difference of total energies with and without a core hole, corrected on a surface for the hole's periodic images. Each functional takes the same structure, which r²SCAN+rVV10 in our DFT code relaxed, mostly from a learned potential's proposal. Each element's binding energies are tied to one measured line, so the functionals' agreement on their size shows little, and it's their changes between members that test them. The runs have a frozen core, and on our test molecules r²SCAN's 2p shifts of Al, Si, P and S were on average 6 to 7% larger than all-electron PySCF's, by up to 0.6 eV, and some metals' were off by as large a share or more. A small shift whose initial- and final-state parts nearly cancel can be off by a larger one. A member with unlike atoms of an element gives the sort that its note names. Unless the quantity names an element, that atom can be of another element from one member to the next, as the one that binds comes first. Outside metals each face has its own zero, its vacuum level, so a change of binding energy between faces includes that of their potentials, and spectra wouldn't show it as it stands. Members can differ in their site and coverage, and their own records have the known errors."], "members": [{"member": "Mo(110), with half a layer of O in threefold hollows (2×1)", "note": "4f7/2 of Hf in C13H17HfO, bonded to O and 10 C, and to O of the surface; its sort is unchecked against measurements", "r²SCAN": 16.22, "RPBE": 16.06, "PBEsol": 15.92}, {"member": "Ru(0001), with a quarter layer of O in hcp hollows (2×2)", "note": "4f7/2 of Hf in C13H17HfO, bonded to O and 10 C, and to O of the surface; its sort is unchecked against measurements", "r²SCAN": 16.11, "RPBE": 15.96, "PBEsol": 15.79}], "agreement": {"margin": 0.1, "all methods": {"on_each_member's_sign": {"agree": 2, "disagree": 0}, "on_each_pair's_order": {"agree": 0, "disagree": 0, "too_close_to_tell": 1}}, "RPBE against r²SCAN": {"on_each_member's_sign": {"agree": 2, "disagree": 0}, "on_each_pair's_order": {"agree": 0, "disagree": 0, "too_close_to_tell": 1}, "mean_difference": -0.155, "mean_absolute_difference_as_percent_of_the_mean_size": 1.0, "mean_absolute_difference_in_changes_between_members_as_percent_of_their_mean_size": 9.1}, "PBEsol against r²SCAN": {"on_each_member's_sign": {"agree": 2, "disagree": 0}, "on_each_pair's_order": {"agree": 1, "disagree": 0}, "mean_difference": -0.31, "mean_absolute_difference_as_percent_of_the_mean_size": 1.9, "mean_absolute_difference_in_changes_between_members_as_percent_of_their_mean_size": 18.2}}}, {"quantity": "shift from free Hf(MeCp)2Me(OMe)'s Hf bonded to O and 11 C, in eV", "methods_and_checks": ["Plane-wave PAW DFT in VASP 6.6.1, as the difference of total energies with and without a core hole, corrected on a surface for the hole's periodic images. Each functional takes the same structure, which r²SCAN+rVV10 in our DFT code relaxed, mostly from a learned potential's proposal. Each element's binding energies are tied to one measured line, so the functionals' agreement on their size shows little, and it's their changes between members that test them. The runs have a frozen core, and on our test molecules r²SCAN's 2p shifts of Al, Si, P and S were on average 6 to 7% larger than all-electron PySCF's, by up to 0.6 eV, and some metals' were off by as large a share or more. A small shift whose initial- and final-state parts nearly cancel can be off by a larger one. A member with unlike atoms of an element gives the sort that its note names. Unless the quantity names an element, that atom can be of another element from one member to the next, as the one that binds comes first. Outside metals each face has its own zero, its vacuum level, so a change of binding energy between faces includes that of their potentials, and spectra wouldn't show it as it stands. Members can differ in their site and coverage, and their own records have the known errors."], "members": [{"member": "Mo(110), with half a layer of O in threefold hollows (2×1)", "note": "4f7/2 of Hf in C13H17HfO, bonded to O and 10 C, and to O of the surface; counted from free Hf(MeCp)2Me(OMe)'s Hf bonded to O and 11 C; its sort is unchecked against measurements", "r²SCAN": 0.48, "RPBE": 0.34, "PBEsol": 0.46}, {"member": "Ru(0001), with a quarter layer of O in hcp hollows (2×2)", "note": "4f7/2 of Hf in C13H17HfO, bonded to O and 10 C, and to O of the surface; counted from free Hf(MeCp)2Me(OMe)'s Hf bonded to O and 11 C; its sort is unchecked against measurements", "r²SCAN": 0.49, "RPBE": 0.36, "PBEsol": 0.48}], "agreement": {"margin": 0.1, "all methods": {"on_each_member's_sign": {"agree": 2, "disagree": 0}, "on_each_pair's_order": {"agree": 0, "disagree": 0, "too_close_to_tell": 1}}, "RPBE against r²SCAN": {"on_each_member's_sign": {"agree": 2, "disagree": 0}, "on_each_pair's_order": {"agree": 0, "disagree": 0, "too_close_to_tell": 1}, "mean_difference": -0.135, "mean_absolute_difference_as_percent_of_the_mean_size": 27.8, "mean_absolute_difference_in_changes_between_members_as_percent_of_their_mean_size": null}, "PBEsol against r²SCAN": {"on_each_member's_sign": {"agree": 2, "disagree": 0}, "on_each_pair's_order": {"agree": 0, "disagree": 0, "too_close_to_tell": 1}, "mean_difference": -0.015, "mean_absolute_difference_as_percent_of_the_mean_size": 3.1, "mean_absolute_difference_in_changes_between_members_as_percent_of_their_mean_size": null}}}, {"quantity": "O 1s binding energy from the Fermi level, in eV", "methods_and_checks": ["Plane-wave PAW DFT in VASP 6.6.1, as the difference of total energies with and without a core hole, corrected on a surface for the hole's periodic images. Each functional takes the same structure, which r²SCAN+rVV10 in our DFT code relaxed, mostly from a learned potential's proposal. Each element's binding energies are tied to one measured line, so the functionals' agreement on their size shows little, and it's their changes between members that test them. The runs have a frozen core, and on our test molecules r²SCAN's 2p shifts of Al, Si, P and S were on average 6 to 7% larger than all-electron PySCF's, by up to 0.6 eV, and some metals' were off by as large a share or more. A small shift whose initial- and final-state parts nearly cancel can be off by a larger one. A member with unlike atoms of an element gives the sort that its note names. Unless the quantity names an element, that atom can be of another element from one member to the next, as the one that binds comes first. Outside metals each face has its own zero, its vacuum level, so a change of binding energy between faces includes that of their potentials, and spectra wouldn't show it as it stands. Members can differ in their site and coverage, and their own records have the known errors."], "members": [{"member": "Mo(110), with half a layer of O in threefold hollows (2×1)", "note": "1s of O in C13H17HfO, bonded to C and Hf, and to Mo of the surface; its sort is unchecked against measurements", "r²SCAN": 531.56, "RPBE": 531.53, "PBEsol": 531.64}, {"member": "Ru(0001), with a quarter layer of O in hcp hollows (2×2)", "note": "1s of O in C13H17HfO, bonded to C and Hf; its sort is unchecked against measurements", "r²SCAN": 530.95, "RPBE": 530.94, "PBEsol": 531.02}], "agreement": {"margin": 0.1, "all methods": {"on_each_member's_sign": {"agree": 2, "disagree": 0}, "on_each_pair's_order": {"agree": 1, "disagree": 0}}, "RPBE against r²SCAN": {"on_each_member's_sign": {"agree": 2, "disagree": 0}, "on_each_pair's_order": {"agree": 1, "disagree": 0}, "mean_difference": -0.02, "mean_absolute_difference_as_percent_of_the_mean_size": 0.0, "mean_absolute_difference_in_changes_between_members_as_percent_of_their_mean_size": 3.3}, "PBEsol against r²SCAN": {"on_each_member's_sign": {"agree": 2, "disagree": 0}, "on_each_pair's_order": {"agree": 1, "disagree": 0}, "mean_difference": 0.075, "mean_absolute_difference_as_percent_of_the_mean_size": 0.0, "mean_absolute_difference_in_changes_between_members_as_percent_of_their_mean_size": 1.6}}}, {"quantity": "shift from free Hf(MeCp)2Me(OMe)'s O bonded to C and Hf, in eV", "methods_and_checks": ["Plane-wave PAW DFT in VASP 6.6.1, as the difference of total energies with and without a core hole, corrected on a surface for the hole's periodic images. Each functional takes the same structure, which r²SCAN+rVV10 in our DFT code relaxed, mostly from a learned potential's proposal. Each element's binding energies are tied to one measured line, so the functionals' agreement on their size shows little, and it's their changes between members that test them. The runs have a frozen core, and on our test molecules r²SCAN's 2p shifts of Al, Si, P and S were on average 6 to 7% larger than all-electron PySCF's, by up to 0.6 eV, and some metals' were off by as large a share or more. A small shift whose initial- and final-state parts nearly cancel can be off by a larger one. A member with unlike atoms of an element gives the sort that its note names. Unless the quantity names an element, that atom can be of another element from one member to the next, as the one that binds comes first. Outside metals each face has its own zero, its vacuum level, so a change of binding energy between faces includes that of their potentials, and spectra wouldn't show it as it stands. Members can differ in their site and coverage, and their own records have the known errors."], "members": [{"member": "Mo(110), with half a layer of O in threefold hollows (2×1)", "note": "1s of O in C13H17HfO, bonded to C and Hf, and to Mo of the surface; counted from free Hf(MeCp)2Me(OMe)'s O bonded to C and Hf; its sort is unchecked against measurements", "r²SCAN": 0.21, "RPBE": 0.09, "PBEsol": 0.18}, {"member": "Ru(0001), with a quarter layer of O in hcp hollows (2×2)", "note": "1s of O in C13H17HfO, bonded to C and Hf; counted from free Hf(MeCp)2Me(OMe)'s O bonded to C and Hf; its sort is unchecked against measurements", "r²SCAN": -0.28, "RPBE": -0.38, "PBEsol": -0.29}], "agreement": {"margin": 0.1, "all methods": {"on_each_member's_sign": {"agree": 1, "disagree": 0, "too_close_to_tell": 1}, "on_each_pair's_order": {"agree": 1, "disagree": 0}}, "RPBE against r²SCAN": {"on_each_member's_sign": {"agree": 1, "disagree": 0, "too_close_to_tell": 1}, "on_each_pair's_order": {"agree": 1, "disagree": 0}, "mean_difference": -0.11, "mean_absolute_difference_as_percent_of_the_mean_size": 44.9, "mean_absolute_difference_in_changes_between_members_as_percent_of_their_mean_size": 4.1}, "PBEsol against r²SCAN": {"on_each_member's_sign": {"agree": 2, "disagree": 0}, "on_each_pair's_order": {"agree": 1, "disagree": 0}, "mean_difference": -0.02, "mean_absolute_difference_as_percent_of_the_mean_size": 8.2, "mean_absolute_difference_in_changes_between_members_as_percent_of_their_mean_size": 4.1}}}, {"quantity": "C 1s binding energy from the Fermi level, in eV", "methods_and_checks": ["Plane-wave PAW DFT in VASP 6.6.1, as the difference of total energies with and without a core hole, corrected on a surface for the hole's periodic images. Each functional takes the same structure, which r²SCAN+rVV10 in our DFT code relaxed, mostly from a learned potential's proposal. Each element's binding energies are tied to one measured line, so the functionals' agreement on their size shows little, and it's their changes between members that test them. The runs have a frozen core, and on our test molecules r²SCAN's 2p shifts of Al, Si, P and S were on average 6 to 7% larger than all-electron PySCF's, by up to 0.6 eV, and some metals' were off by as large a share or more. A small shift whose initial- and final-state parts nearly cancel can be off by a larger one. A member with unlike atoms of an element gives the sort that its note names. Unless the quantity names an element, that atom can be of another element from one member to the next, as the one that binds comes first. Outside metals each face has its own zero, its vacuum level, so a change of binding energy between faces includes that of their potentials, and spectra wouldn't show it as it stands. Members can differ in their site and coverage, and their own records have the known errors."], "members": [{"member": "Mo(110), with half a layer of O in threefold hollows (2×1)", "note": "1s of C in CH3, bonded to 3 H, and to 2 Mo of the surface; its sort is unchecked against measurements", "r²SCAN": 283.48, "RPBE": 283.56, "PBEsol": 283.6}, {"member": "Ru(0001), with a quarter layer of O in hcp hollows (2×2)", "note": "1s of C in CH3, bonded to 3 H, and to Ru of the surface; its sort is unchecked against measurements", "r²SCAN": 282.56, "RPBE": 282.67, "PBEsol": 282.69}], "agreement": {"margin": 0.1, "all methods": {"on_each_member's_sign": {"agree": 2, "disagree": 0}, "on_each_pair's_order": {"agree": 1, "disagree": 0}}, "RPBE against r²SCAN": {"on_each_member's_sign": {"agree": 2, "disagree": 0}, "on_each_pair's_order": {"agree": 1, "disagree": 0}, "mean_difference": 0.095, "mean_absolute_difference_as_percent_of_the_mean_size": 0.0, "mean_absolute_difference_in_changes_between_members_as_percent_of_their_mean_size": 3.3}, "PBEsol against r²SCAN": {"on_each_member's_sign": {"agree": 2, "disagree": 0}, "on_each_pair's_order": {"agree": 1, "disagree": 0}, "mean_difference": 0.125, "mean_absolute_difference_as_percent_of_the_mean_size": 0.0, "mean_absolute_difference_in_changes_between_members_as_percent_of_their_mean_size": 1.1}}}, {"quantity": "shift from free Hf(MeCp)2Me(OMe)'s C bonded to 3 H and Hf, in eV", "methods_and_checks": ["Plane-wave PAW DFT in VASP 6.6.1, as the difference of total energies with and without a core hole, corrected on a surface for the hole's periodic images. Each functional takes the same structure, which r²SCAN+rVV10 in our DFT code relaxed, mostly from a learned potential's proposal. Each element's binding energies are tied to one measured line, so the functionals' agreement on their size shows little, and it's their changes between members that test them. The runs have a frozen core, and on our test molecules r²SCAN's 2p shifts of Al, Si, P and S were on average 6 to 7% larger than all-electron PySCF's, by up to 0.6 eV, and some metals' were off by as large a share or more. A small shift whose initial- and final-state parts nearly cancel can be off by a larger one. A member with unlike atoms of an element gives the sort that its note names. Unless the quantity names an element, that atom can be of another element from one member to the next, as the one that binds comes first. Outside metals each face has its own zero, its vacuum level, so a change of binding energy between faces includes that of their potentials, and spectra wouldn't show it as it stands. Members can differ in their site and coverage, and their own records have the known errors."], "members": [{"member": "Mo(110), with half a layer of O in threefold hollows (2×1)", "note": "1s of C in CH3, bonded to 3 H, and to 2 Mo of the surface; counted from free Hf(MeCp)2Me(OMe)'s C bonded to 3 H and Hf; its sort is unchecked against measurements", "r²SCAN": 0.4, "RPBE": 0.3, "PBEsol": 0.45}, {"member": "Ru(0001), with a quarter layer of O in hcp hollows (2×2)", "note": "1s of C in CH3, bonded to 3 H, and to Ru of the surface; counted from free Hf(MeCp)2Me(OMe)'s C bonded to 3 H and Hf; its sort is unchecked against measurements", "r²SCAN": -0.4, "RPBE": -0.47, "PBEsol": -0.32}], "agreement": {"margin": 0.1, "all methods": {"on_each_member's_sign": {"agree": 2, "disagree": 0}, "on_each_pair's_order": {"agree": 1, "disagree": 0}}, "RPBE against r²SCAN": {"on_each_member's_sign": {"agree": 2, "disagree": 0}, "on_each_pair's_order": {"agree": 1, "disagree": 0}, "mean_difference": -0.085, "mean_absolute_difference_as_percent_of_the_mean_size": 21.2, "mean_absolute_difference_in_changes_between_members_as_percent_of_their_mean_size": 3.8}, "PBEsol against r²SCAN": {"on_each_member's_sign": {"agree": 2, "disagree": 0}, "on_each_pair's_order": {"agree": 1, "disagree": 0}, "mean_difference": 0.065, "mean_absolute_difference_as_percent_of_the_mean_size": 16.2, "mean_absolute_difference_in_changes_between_members_as_percent_of_their_mean_size": 3.8}}}, {"quantity": "shift from free Hf(MeCp)2Me(OMe)'s C bonded to 3 H and O, in eV", "methods_and_checks": ["Plane-wave PAW DFT in VASP 6.6.1, as the difference of total energies with and without a core hole, corrected on a surface for the hole's periodic images. Each functional takes the same structure, which r²SCAN+rVV10 in our DFT code relaxed, mostly from a learned potential's proposal. Each element's binding energies are tied to one measured line, so the functionals' agreement on their size shows little, and it's their changes between members that test them. The runs have a frozen core, and on our test molecules r²SCAN's 2p shifts of Al, Si, P and S were on average 6 to 7% larger than all-electron PySCF's, by up to 0.6 eV, and some metals' were off by as large a share or more. A small shift whose initial- and final-state parts nearly cancel can be off by a larger one. A member with unlike atoms of an element gives the sort that its note names. Unless the quantity names an element, that atom can be of another element from one member to the next, as the one that binds comes first. Outside metals each face has its own zero, its vacuum level, so a change of binding energy between faces includes that of their potentials, and spectra wouldn't show it as it stands. Members can differ in their site and coverage, and their own records have the known errors."], "members": [{"member": "Mo(110), with half a layer of O in threefold hollows (2×1)", "note": "1s of C in C13H17HfO, bonded to 3 H and O; counted from free Hf(MeCp)2Me(OMe)'s C bonded to 3 H and O; its sort is unchecked against measurements", "r²SCAN": -0.46, "RPBE": -0.61, "PBEsol": -0.53}, {"member": "Ru(0001), with a quarter layer of O in hcp hollows (2×2)", "note": "1s of C in C13H17HfO, bonded to 3 H and O; counted from free Hf(MeCp)2Me(OMe)'s C bonded to 3 H and O; its sort is unchecked against measurements", "r²SCAN": -0.52, "RPBE": -0.61, "PBEsol": -0.54}], "agreement": {"margin": 0.1, "all methods": {"on_each_member's_sign": {"agree": 2, "disagree": 0}, "on_each_pair's_order": {"agree": 0, "disagree": 0, "too_close_to_tell": 1}}, "RPBE against r²SCAN": {"on_each_member's_sign": {"agree": 2, "disagree": 0}, "on_each_pair's_order": {"agree": 0, "disagree": 0, "too_close_to_tell": 1}, "mean_difference": -0.12, "mean_absolute_difference_as_percent_of_the_mean_size": 24.5, "mean_absolute_difference_in_changes_between_members_as_percent_of_their_mean_size": null}, "PBEsol against r²SCAN": {"on_each_member's_sign": {"agree": 2, "disagree": 0}, "on_each_pair's_order": {"agree": 0, "disagree": 0, "too_close_to_tell": 1}, "mean_difference": -0.045, "mean_absolute_difference_as_percent_of_the_mean_size": 9.2, "mean_absolute_difference_in_changes_between_members_as_percent_of_their_mean_size": null}}}, {"quantity": "shift from free Hf(MeCp)2Me(OMe)'s C bonded to H, 2 C and Hf, in eV", "methods_and_checks": ["Plane-wave PAW DFT in VASP 6.6.1, as the difference of total energies with and without a core hole, corrected on a surface for the hole's periodic images. Each functional takes the same structure, which r²SCAN+rVV10 in our DFT code relaxed, mostly from a learned potential's proposal. Each element's binding energies are tied to one measured line, so the functionals' agreement on their size shows little, and it's their changes between members that test them. The runs have a frozen core, and on our test molecules r²SCAN's 2p shifts of Al, Si, P and S were on average 6 to 7% larger than all-electron PySCF's, by up to 0.6 eV, and some metals' were off by as large a share or more. A small shift whose initial- and final-state parts nearly cancel can be off by a larger one. A member with unlike atoms of an element gives the sort that its note names. Unless the quantity names an element, that atom can be of another element from one member to the next, as the one that binds comes first. Outside metals each face has its own zero, its vacuum level, so a change of binding energy between faces includes that of their potentials, and spectra wouldn't show it as it stands. Members can differ in their site and coverage, and their own records have the known errors."], "members": [{"member": "Mo(110), with half a layer of O in threefold hollows (2×1)", "note": "1s of C in C13H17HfO, bonded to H, 2 C and Hf; counted from free Hf(MeCp)2Me(OMe)'s C bonded to H, 2 C and Hf (the mean of 8 such atoms, at 289.80 eV in r²SCAN, which lie from 289.61 to 289.94); its sort is unchecked against measurements", "r²SCAN": -0.15, "RPBE": -0.26, "PBEsol": -0.17}, {"member": "Ru(0001), with a quarter layer of O in hcp hollows (2×2)", "note": "1s of C in C13H17HfO, bonded to H, 2 C and Hf; counted from free Hf(MeCp)2Me(OMe)'s C bonded to H, 2 C and Hf (the mean of 8 such atoms, at 289.80 eV in r²SCAN, which lie from 289.61 to 289.94); its own record has a doubt; its sort is unchecked against measurements", "r²SCAN": 0.01, "RPBE": -0.1, "PBEsol": 0.0}], "agreement": {"margin": 0.1, "all methods": {"on_each_member's_sign": {"agree": 1, "disagree": 0, "too_close_to_tell": 1}, "on_each_pair's_order": {"agree": 1, "disagree": 0}}, "RPBE against r²SCAN": {"on_each_member's_sign": {"agree": 1, "disagree": 0, "too_close_to_tell": 1}, "on_each_pair's_order": {"agree": 1, "disagree": 0}, "mean_difference": -0.11, "mean_absolute_difference_as_percent_of_the_mean_size": null, "mean_absolute_difference_in_changes_between_members_as_percent_of_their_mean_size": 0.0}, "PBEsol against r²SCAN": {"on_each_member's_sign": {"agree": 1, "disagree": 0, "too_close_to_tell": 1}, "on_each_pair's_order": {"agree": 1, "disagree": 0}, "mean_difference": -0.015, "mean_absolute_difference_as_percent_of_the_mean_size": null, "mean_absolute_difference_in_changes_between_members_as_percent_of_their_mean_size": 6.3}}}, {"quantity": "shift from free Hf(MeCp)2Me(OMe)'s C bonded to 3 C and Hf, in eV", "methods_and_checks": ["Plane-wave PAW DFT in VASP 6.6.1, as the difference of total energies with and without a core hole, corrected on a surface for the hole's periodic images. Each functional takes the same structure, which r²SCAN+rVV10 in our DFT code relaxed, mostly from a learned potential's proposal. Each element's binding energies are tied to one measured line, so the functionals' agreement on their size shows little, and it's their changes between members that test them. The runs have a frozen core, and on our test molecules r²SCAN's 2p shifts of Al, Si, P and S were on average 6 to 7% larger than all-electron PySCF's, by up to 0.6 eV, and some metals' were off by as large a share or more. A small shift whose initial- and final-state parts nearly cancel can be off by a larger one. A member with unlike atoms of an element gives the sort that its note names. Unless the quantity names an element, that atom can be of another element from one member to the next, as the one that binds comes first. Outside metals each face has its own zero, its vacuum level, so a change of binding energy between faces includes that of their potentials, and spectra wouldn't show it as it stands. Members can differ in their site and coverage, and their own records have the known errors."], "members": [{"member": "Mo(110), with half a layer of O in threefold hollows (2×1)", "note": "1s of C in C13H17HfO, bonded to 3 C and Hf; counted from free Hf(MeCp)2Me(OMe)'s C bonded to 3 C and Hf; its sort is unchecked against measurements", "r²SCAN": 0.06, "RPBE": -0.07, "PBEsol": 0.03}, {"member": "Ru(0001), with a quarter layer of O in hcp hollows (2×2)", "note": "1s of C in C13H17HfO, bonded to 3 C and Hf; counted from free Hf(MeCp)2Me(OMe)'s C bonded to 3 C and Hf; its sort is unchecked against measurements", "r²SCAN": -0.05, "RPBE": -0.16, "PBEsol": -0.05}], "agreement": {"margin": 0.1, "all methods": {"on_each_member's_sign": {"agree": 0, "disagree": 0, "too_close_to_tell": 2}, "on_each_pair's_order": {"agree": 0, "disagree": 0, "too_close_to_tell": 1}}, "RPBE against r²SCAN": {"on_each_member's_sign": {"agree": 0, "disagree": 0, "too_close_to_tell": 2}, "on_each_pair's_order": {"agree": 0, "disagree": 0, "too_close_to_tell": 1}, "mean_difference": -0.12, "mean_absolute_difference_as_percent_of_the_mean_size": null, "mean_absolute_difference_in_changes_between_members_as_percent_of_their_mean_size": 18.2}, "PBEsol against r²SCAN": {"on_each_member's_sign": {"agree": 0, "disagree": 0, "too_close_to_tell": 2}, "on_each_pair's_order": {"agree": 0, "disagree": 0, "too_close_to_tell": 1}, "mean_difference": -0.015, "mean_absolute_difference_as_percent_of_the_mean_size": null, "mean_absolute_difference_in_changes_between_members_as_percent_of_their_mean_size": 27.3}}}, {"quantity": "shift from free Hf(MeCp)2Me(OMe)'s C bonded to 3 H and C, in eV", "methods_and_checks": ["Plane-wave PAW DFT in VASP 6.6.1, as the difference of total energies with and without a core hole, corrected on a surface for the hole's periodic images. Each functional takes the same structure, which r²SCAN+rVV10 in our DFT code relaxed, mostly from a learned potential's proposal. Each element's binding energies are tied to one measured line, so the functionals' agreement on their size shows little, and it's their changes between members that test them. The runs have a frozen core, and on our test molecules r²SCAN's 2p shifts of Al, Si, P and S were on average 6 to 7% larger than all-electron PySCF's, by up to 0.6 eV, and some metals' were off by as large a share or more. A small shift whose initial- and final-state parts nearly cancel can be off by a larger one. A member with unlike atoms of an element gives the sort that its note names. Unless the quantity names an element, that atom can be of another element from one member to the next, as the one that binds comes first. Outside metals each face has its own zero, its vacuum level, so a change of binding energy between faces includes that of their potentials, and spectra wouldn't show it as it stands. Members can differ in their site and coverage, and their own records have the known errors."], "members": [{"member": "Mo(110), with half a layer of O in threefold hollows (2×1)", "note": "1s of C in C13H17HfO, bonded to 3 H and C; the mean of 1 at -0.28 and 1 at 0.55 in r²SCAN; counted from free Hf(MeCp)2Me(OMe)'s C bonded to 3 H and C; its own record has a doubt; its sort is unchecked against measurements. With a hole in every cell the work function is under 2 eV, so the species probably draws too many electrons.", "r²SCAN": 0.14, "RPBE": 0.05, "PBEsol": 0.12}, {"member": "Ru(0001), with a quarter layer of O in hcp hollows (2×2)", "note": "1s of C in C13H17HfO, bonded to 3 H and C; the mean of 1 at -0.30 and 1 at -0.76 in r²SCAN; counted from free Hf(MeCp)2Me(OMe)'s C bonded to 3 H and C; its sort is unchecked against measurements", "r²SCAN": -0.53, "RPBE": -0.64, "PBEsol": -0.54}], "agreement": {"margin": 0.1, "all methods": {"on_each_member's_sign": {"agree": 1, "disagree": 0, "too_close_to_tell": 1}, "on_each_pair's_order": {"agree": 1, "disagree": 0}}, "RPBE against r²SCAN": {"on_each_member's_sign": {"agree": 1, "disagree": 0, "too_close_to_tell": 1}, "on_each_pair's_order": {"agree": 1, "disagree": 0}, "mean_difference": -0.1, "mean_absolute_difference_as_percent_of_the_mean_size": 29.9, "mean_absolute_difference_in_changes_between_members_as_percent_of_their_mean_size": 3.0}, "PBEsol against r²SCAN": {"on_each_member's_sign": {"agree": 2, "disagree": 0}, "on_each_pair's_order": {"agree": 1, "disagree": 0}, "mean_difference": -0.015, "mean_absolute_difference_as_percent_of_the_mean_size": 4.5, "mean_absolute_difference_in_changes_between_members_as_percent_of_their_mean_size": 1.5}}}, {"quantity": "shift from the substrate's own line, of a surface atom that the species has changed, in eV", "methods_and_checks": ["Plane-wave PAW DFT in VASP 6.6.1, as the difference of total energies with and without a core hole, corrected on a surface for the hole's periodic images. Each functional takes the same structure, which r²SCAN+rVV10 in our DFT code relaxed, mostly from a learned potential's proposal. Each element's binding energies are tied to one measured line, so the functionals' agreement on their size shows little, and it's their changes between members that test them. The runs have a frozen core, and on our test molecules r²SCAN's 2p shifts of Al, Si, P and S were on average 6 to 7% larger than all-electron PySCF's, by up to 0.6 eV, and some metals' were off by as large a share or more. A small shift whose initial- and final-state parts nearly cancel can be off by a larger one. A member with unlike atoms of an element gives the sort that its note names. Unless the quantity names an element, that atom can be of another element from one member to the next, as the one that binds comes first. Outside metals each face has its own zero, its vacuum level, so a change of binding energy between faces includes that of their potentials, and spectra wouldn't show it as it stands. Members can differ in their site and coverage, and their own records have the known errors."], "members": [{"member": "Mo(110), with half a layer of O in threefold hollows (2×1)", "note": "3d5/2 of surface Mo bonded to O and 10 Mo, and to C of the species; its sort is unchecked against measurements", "r²SCAN": 0.24, "RPBE": 0.19, "PBEsol": 0.18}, {"member": "Ru(0001), with a quarter layer of O in hcp hollows (2×2)", "note": "3d5/2 of surface Ru bonded to 9 Ru, and to C of the species; its sort is unchecked against measurements", "r²SCAN": -0.35, "RPBE": -0.33, "PBEsol": -0.32}], "agreement": {"margin": 0.1, "all methods": {"on_each_member's_sign": {"agree": 2, "disagree": 0}, "on_each_pair's_order": {"agree": 1, "disagree": 0}}, "RPBE against r²SCAN": {"on_each_member's_sign": {"agree": 2, "disagree": 0}, "on_each_pair's_order": {"agree": 1, "disagree": 0}, "mean_difference": -0.015, "mean_absolute_difference_as_percent_of_the_mean_size": 11.9, "mean_absolute_difference_in_changes_between_members_as_percent_of_their_mean_size": 11.9}, "PBEsol against r²SCAN": {"on_each_member's_sign": {"agree": 2, "disagree": 0}, "on_each_pair's_order": {"agree": 1, "disagree": 0}, "mean_difference": -0.015, "mean_absolute_difference_as_percent_of_the_mean_size": 15.3, "mean_absolute_difference_in_changes_between_members_as_percent_of_their_mean_size": 15.3}}}]}